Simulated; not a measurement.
{"formula": "LaPd2Si", "space_group": "Pnma", "property": "optical response and colour of a metal", "method": {"name": "r²SCAN", "program": "dft", "known_error": "In our tests on 21 metals, its reflectance near 633 nm missed the measured one by 4 percentage points in the median, but by 19 to 28 in copper, TiN and AuAl₂, and in an earlier test by 38 in VN."}, "notes": ["The spectrum is that of independent particles, without local fields or spin–orbit coupling. The free electrons' damping isn't calculated, but taken as 0.1 eV. The transitions between bands are smeared by 0.1 eV, and their lifetimes, which would smooth peaks and dips, are left out.", "A reflectance is a flat surface's at normal incidence, and the colour is that of its mirror reflection in daylight. They and ε are means over polarisations. The film is free-standing and has that mean ε, and the sunlight is AM1.5G. The sphere is far smaller than the wavelength, and a value for a range is a mean over photon energy.", "r²SCAN misplaces the f levels of La, so the transitions from or to them are unreliable.", "The lowest plasmon is taken as the first energy at which ε₁ rises through zero with an ε₂ under 2, or under 5 if that zero is sharp. The strongest peak of energy loss can lie far higher. Over 8 eV ε₁ often grazes zero, so the plasmon can be many eV wide, and another zero could have counted. Its energy hasn't been tested against measurement."], "caution": "The crystal's structure or ground state is in some doubt; see the notes after the results.", "structure": {"cell": {"a": 7.7, "b": 6.854, "c": 5.82}, "sites": [["La", "4c", 0.0314, 0.25, 0.1513], ["Pd", "8d", 0.1709, 0.0517, 0.5918], ["Si", "4c", 0.3714, 0.25, 0.8466]], "relaxed_in": "r²SCAN", "starting_structure": "a calculated one from the Alexandria database"}, "values": {"unscreened_plasma_energy_of_free_electrons_eV": 2.34, "least_unscreened_plasma_energy_over_polarisations_eV": 1.65, "polarisation_of_plasmon_and_onset": "along b", "lowest_plasmon_eV": 13.26, "interband_onset_eV": null, "reflectance_percent": {"450 nm": 44, "550 nm": 50, "633 nm": 53, "650 nm": 54}, "permittivity_at_633_nm": {"ε1": 0.58, "ε2": 20}, "interband_ε2": {"0.5 eV": 34, "0.75 eV": 28, "1 eV": 33, "1.25 eV": 27, "1.5 eV": 28, "2 eV": 19, "3 eV": 13, "5 eV": 7.9}, "colour_CIELAB": {"L*": 76, "a*": 0, "b*": 5, "C*": 5}, "sunlight_absorbed_by_an_opaque_piece_percent": 47, "daylight_through_a_10_nm_film_percent": 27, "width_of_hyperbolic_range_eV": 0.0, "absorption_of_a_small_sphere_in_water_um2_per_um3": {"400 to 700 nm": 16, "700 to 1350 nm": 4.5}, "mean_interband_ε2_from_800_to_2500_nm": 29}, "ground_state": {"method": "r²SCAN", "program": "dft", "energy_above_hull_meV_per_atom": 17, "magnetic_order": "none"}, "notes_on_the_results": {"notes": ["The free electrons' plasma energy is 2.34 eV (2.6 along a, 2.7 along b and 1.7 along c). The plasmon is given for light polarised along b, where the crystal conducts best. That polarisation's ε₁ first rises through zero at 0.55 eV, but with an ε₂ of 34 that is too damped to count as a plasmon. The lowest zero that is sharp, or has little loss, is the plasmon at 13.26 eV.", "For light polarised along b, the ε₂ of the transitions between bands is already over 1 at 0.3 eV, the lowest energy that is looked at, so no onset is given. A clear window, in which it stays under 1 just above the plasmon, is looked for only where the plasmon lies under 5 eV.", "At 633 nm, by axis, ε is −3.0 + 21i along a, 2.5 + 20i along b and 2.3 + 18i along c. Depending on the polarisation, it reflects 57% along a, 52% along b and 50% along c, a contrast of 8 points by the unrounded values.", "The absorption of a small sphere of it in water has no strong, clear peak between 0.5 and 5 eV, but rises to 57 μm² per μm³ by 5 eV. The sphere's plasmon needs ε₁ near −3.5 and a small ε₂.", "From 4.42 eV to 6.01 eV, ε₁ is negative for one polarisation and positive for another, and that is the widest of several such stretches. But to count as hyperbolic it has to be larger in size than ε₂ in both, and no such range is 0.05 eV wide. Within that stretch it comes nearest at 5.70 eV, where ε is −0.91 + 8.2i along a, 0.96 + 7.2i along b and −1.0 + 7.8i along c.", "The remaining notes are on the crystal's structure and ground state.", "The crystal lies 17 meV per atom above another structure of this formula, one from OQMD in space group Cmcm."]}, "run_times": {"this_property": ["r²SCAN single point with independent-particle optics (16 atoms, 200 k-points, 100-point k-mesh for the optics, 281 bands, k·p interpolation between the k-points): 3.7 min on 4 vCPUs (Intel Xeon)."]}}